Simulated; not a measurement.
{"formula": "Ti3SiC2", "space_group": "P6_3/mmc", "property": "the elastic constants, and the bulk, shear and Young's moduli", "method": {"name": "small strains, starting from the crystal as relaxed in r²SCAN+D3", "program": "our DFT code", "run_in": "r²SCAN+D3", "as_run": ["Our DFT code strained the relaxed crystal, in r²SCAN+D3."], "in_general": "The cell is strained slightly along each independent direction, its atoms are relaxed, and the elastic constants are read from the stresses, in the ground state's own method and magnetic order. The moduli are Hill's means for a dense polycrystal at 0 K. They say how a perfect crystal gives at first, and nothing of when it yields or breaks. Our DFT code, VASP or ABINIT gives the forces and stresses, and our own scripts fit the constants to them. Outside our DFT code they also relax the atoms, and they correct VASP's stress for its cutoff."}, "notes": ["Our DFT code strained the relaxed crystal, in r²SCAN+D3."], "values": {"bulk_modulus_in_GPa": 200, "shear_modulus_in_GPa": 154, "Young's_modulus_in_GPa": 369}, "structure": {"cell": {"a": 3.051, "c": 17.593}, "sites": [["Ti", "2a", 0, 0, 0], ["Ti", "4f", "1/3", "2/3", 0.1353], ["Si", "2b", 0, 0, 0.25], ["C", "4f", "1/3", "2/3", 0.5725]], "relaxed_in": "r²SCAN+D3", "starting_structure": "a measured one from the Crystallography Open Database"}, "notes_on_the_results": {"notes": ["Elastic constants in GPa (atoms relaxed under strains of about 2%, x along a and y in the plane of a and b): C₁₁ = 395, C₁₂ = 93.2, C₁₃ = 110, C₃₃ = 387, C₄₄ = 168.", "A polycrystal, by Hill's mean: bulk modulus 200 GPa, shear modulus 154 GPa, Young's modulus 369 GPa, Poisson's ratio 0.19."]}, "run_times": {"this_calculation": ["Our DFT code, r²SCAN+D3 relaxation in a fixed cell for the elastic constants, 4 runs (12 atoms, 1,936 k-points): from 17 s (4 steps) to 2.8 min (5 steps) on 16 vCPUs, summing to 5.2 min."]}}